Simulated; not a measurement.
{"formula": "YSi", "space_group": "Cmcm", "property": "relaxed structure and ground state", "method": {"name": "r²SCAN+D4", "program": "dft", "in_general": "The crystal is relaxed with density functional theory in a plane-wave PAW code, using r²SCAN+D4, with spin. That is r²SCAN, a meta-GGA functional, with the D4 correction for dispersion forces. DFT starts from a learned potential's guess (PET-MAD or PET-OMat) where that lies near the starting structure, and from the starting structure too where the guess goes far. A few collinear magnetic orders are tried wherever a moment survives, and the relaxation keeps the starting symmetry unless such an order lowers it. All this is at 0 K, for perfectly ordered crystals, without zero-point energy, spin–orbit coupling or a Hubbard U. D4 adds an attraction between pairs of atoms, whose strength goes by their elements, their numbers of neighbours and their estimated charges, and a term for triples. For many elements the pairs' strength can change abruptly with the number of neighbours, which put steps of up to 40 meV per atom in the energies of their measured crystals as we scaled the cells. Such steps turned up with Be, Na, Mg, K, Ca, Cr, Mn, Fe, Co, Ni, Rb, Sr, Tc, Ru, Pd, In, Sn, Cs, Ba, Eu, Re, Os, Tl and Pb, though seldom with some of them. Smaller ones, of up to about 7 meV per atom, also turned up with some of the other elements, most often Mo and W."}, "values": {"volume_Å3_per_atom": 21.55, "density_g_per_cm3": 4.51, "formation_energy_eV_per_atom": -0.917, "band_gap_eV": 0.0, "magnetic_order": "none"}, "structure": {"cell": {"a": 4.274, "b": 10.531, "c": 3.83}, "sites": [["Y", "4c", 0, 0.1404, 0.25], ["Si", "4c", 0, 0.4243, 0.25]], "relaxed_in": "r²SCAN+D4", "starting_structure": "a calculated one from the Materials Project", "before_relaxation": {"space_group": "Cmcm", "cell": {"a": 4.287, "b": 10.568, "c": 3.834}, "sites": [["Y", "4c", 0, 0.1406, 0.25], ["Si", "4c", 0, 0.4245, 0.25]]}}, "notes_on_the_results": {"notes": ["Relaxed YSi: space group Cmcm, 4 atoms in the primitive cell, 21.55 Å³ per atom, 4.51 g/cm³", "Neighbours: Y has 7 Si (4 at 2.95, 1 at 2.99 and 2 at 3.12 Å) and 6 Y (2 at 3.52 and 4 at 3.68 Å). Si has 2 Si at 2.49 Å (100° apart) and 7 Y (4 at 2.95, 1 at 2.99 and 2 at 3.12 Å).", "Formation energy: −0.917 eV per atom, from hcp Y (space group P6_3/mmc, ferromagnetic in r²SCAN+D4, unlike the real metal; the moments lower it by about 40 meV per atom) and Si (space group Fd-3m).", "Magnetism: no moments. No lower state came from starting with parallel or opposed spins.", "Band gap (r²SCAN+D4): none, so it is a metal. The density of states at the Fermi level, averaged over about 0.1 eV, is 0.47 per eV per atom."]}, "run_times": {"this_calculation": ["r²SCAN+D4 single point, 10 runs: from 4 s (4 atoms, 120 k-points, spin-polarised) to 9 s (8 atoms, 210 k-points, spin-polarised, light settings) on 4 vCPUs, summing to 58 s.", "r²SCAN+D4 single point, 2 runs (8 atoms, spin-polarised, light settings): 6 s (256 k-points) and 11 s (192 k-points) on 16 vCPUs (Intel Xeon).", "r²SCAN+D4 relaxation (4 atoms, 448 k-points, 6 steps): 7 s on 4 vCPUs (AMD EPYC).", "r²SCAN+D4 relaxation (4 atoms, 2,496 k-points, 5 steps): 9 s on 16 vCPUs (Intel Xeon).", "r²SCAN+D4 single point with band energies (4 atoms, 480 k-points, bands at 401 k-points): 7 s on 4 vCPUs (AMD EPYC).", "Together these used 12 vCPU-minutes."]}}